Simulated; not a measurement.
{"reaction": "Pb(OiPr)4 → Pb(OH)(OiPr)3 + propene", "what": "Loss of an alkene from OiPr in tetraisopropoxolead, in the gas", "ligands": {"OiPr": "isopropoxo", "OH": "hydroxo"}, "about": "Each species is calculated as one uncharged molecule in vacuum, in its lowest form found, whatever its form in a real solid, liquid or vapour. Molecules are chosen to fill series, and some have never been made.", "series": ["Loss of an alkene from OiPr in M(OiPr)4, in the gas", "Loss of an alkene from X in PbX4, in the gas"], "method": {"program": "The DFT code, in Gaussian basis sets, with all electrons and scalar relativity (X2C).", "structures": "Shapes, conformers and spins were searched with the learned potential OrbMol-v2. The lowest few of each spin were then relaxed in PBE0-D3(BJ), which also gave the harmonic vibrations. That used x2c-TZVPPall on C and H, and the energies' basis on other atoms.", "energies": "Single points on those structures, each with a search for lower electronic states, in x2c-TZVPPall (quadruple zeta from K on) with added diffuse functions, and with no counterpoise correction. Open shells are unrestricted, and so is a singlet where that lowers it. Each species has the spin that is lowest in ωB97M-V, which is the main method. ωB97M(2) is a double hybrid.", "thermal_terms": "An ideal gas at 1 bar, of rigid rotors with PBE0-D3(BJ)'s unscaled harmonic vibrations. The entropy of modes under about 100 cm⁻¹ is damped by Grimme's formula. Only one conformer counts, so entropies and free energies of floppy molecules are rough. All the methods share these terms, and the spin–orbit shift.", "charges_and_bond_orders": "Intrinsic charges and spin populations come from the DFT code's own form of intrinsic atomic orbitals, and bond orders are Wiberg–Mayer indices in similar orbitals.", "spin_orbit_coupling": "Its shift is that of self-consistent two-component PBE0, in a triple-zeta basis with spin–orbit core potentials on heavy atoms. A light degenerate radical has its first-order lowering instead, and a free F, Cl or Br atom has its hydride's shift plus that lowering (an atom's from the DFT code's built-in PBE atom)."}, "check_against_measurements": "This kind of step is unchecked, as the check had no such case. On 16 measured enthalpies of reductive elimination (of H2, CH4, SiH4 or a halogen, mostly from groups 13 and 14), ωB97M-V is off by a mean of 11 kJ/mol (3.7%), and passes the marks that were set beforehand.", "check_of_the_search": "Of 139 random reactions that were searched again, with 2.5 times the effort and other random starts, 0 of 263 species and 2 of 32 saddles came out over 4 kJ/mol lower. The largest fall in a barrier was 41 kJ/mol (13%). The reaction enthalpies moved by a mean of 0.1 kJ/mol (0.04%). That leaves out 1 whose repeat hadn't ended.", "products_less_reactants": {"enthalpy_at_298_K_kJ_per_mol": {"ωB97M-V": 69.3, "PBE0-D3(BJ)": 77.4, "r²SCAN-D4": 74.5, "ωB97M(2)": 71.6}, "agreement": "The 4 values agree on its sign. They span 8 kJ/mol, or 12% of ωB97M-V's.", "its_parts_kJ_per_mol": {"ωB97M-V electronic energy": 79.3, "spin–orbit shift": 0.2, "PBE0-D3(BJ) zero-point energy": -13.1, "heating to 298 K": 2.9}, "PBE0-D3(BJ)_entropy_at_298_K_J_per_mol_K": 209, "ωB97M-V_Gibbs_energy_at_1_bar_kJ_per_mol": {"298 K": 7, "500 K": -38, "700 K": -83}, "D3(BJ)_dispersion's_part_of_PBE0's_value_kJ_per_mol": 20.0}, "barrier": {"path": "One step, in the reactant's spin, in which a hydrogen moves from the alkyl group's second carbon to the ligand's donor atom, whose bond to that group breaks. No other mechanism was searched, and one may be faster.", "search": "It's the lowest found in 48 tries with the learned potential OrbMol-v2, refined in ωB97M-V. Only the potential's own saddle, which lies close by, was followed downhill to both sides.", "check_against_measurements": "This kind of step is unchecked, as the check had no such case. A check on 9 measured activation energies (of β-hydride elimination from alkyls of B, Al and Ga, and of the decay of SiH4, Si2H6 and GeH4) missed its marks, as only 5 gave a saddle in PBE0. With ωB97M-V added for such saddles, 9 of the same cases give one, and ωB97M-V is off by a mean of 10 kJ/mol (6.3%), and most on Si2H6, whose saddle lies under its products. Its changes between like molecules are 83% off, and too few are clear for a verdict.", "notes": ["PBE0-D3(BJ) gave no saddle here that could be followed down to both sides, so for this barrier the structures and vibrations of the saddle and the reactants are ωB97M-V's."], "from_the_separate_reactants_to_the_saddle_without_tunnelling": {"enthalpy_at_298_K_kJ_per_mol": {"ωB97M-V": 245.1, "PBE0-D3(BJ)": 237.3, "r²SCAN-D4": 222.5, "ωB97M(2)": 242.0}, "agreement": "The 4 values agree on its sign. They span 23 kJ/mol, or 9% of ωB97M-V's.", "its_parts_kJ_per_mol": {"ωB97M-V electronic energy": 265.3, "spin–orbit shift": -0.1, "ωB97M-V zero-point energy": -21.1, "heating to 298 K": 1.0}, "ωB97M-V_entropy_at_298_K_J_per_mol_K": 20, "ωB97M-V_Gibbs_energy_at_1_bar_kJ_per_mol": {"298 K": 239, "500 K": 235, "700 K": 231}, "D3(BJ)_dispersion's_part_of_PBE0's_value_kJ_per_mol": 2.5}, "saddle_in_ωB97M-V_with_PBE0's_charges_and_orders": {"imaginary_wavenumber_cm⁻¹": 1820, "breaking": [{"bond": "C–H", "length_Å": 1.344, "order": 0.44}, {"bond": "O–C", "length_Å": 1.98, "order": 0.4}], "forming": [{"bond": "O–H", "length_Å": 1.303, "order": 0.35}], "moving_hydrogen's_intrinsic_charge_e": 0.33, "centre's_intrinsic_charge_e": 1.55, "atoms_Å": "Pb 0.000 0.000 0.000; C 0.837 1.850 2.896; C 1.410 0.469 2.616; C 0.540 -0.636 3.192; O 1.641 0.284 1.222; H 0.739 2.021 3.968; H 1.487 2.620 2.481; H -0.153 1.948 2.444; H 2.406 0.399 3.067; H -0.482 -0.563 2.804; H 0.939 -1.615 2.930; H 0.478 -0.560 4.278; C -0.075 -2.741 -2.414; C 0.327 -2.865 -0.953; C 1.815 -2.634 -0.753; O -0.460 -2.001 -0.139; H 0.464 -3.464 -3.028; H -1.144 -2.923 -2.527; H 0.151 -1.738 -2.780; H 0.081 -3.873 -0.600; H 2.106 -1.654 -1.145; H 2.401 -3.384 -1.286; H 2.075 -2.674 0.304; C -4.109 0.332 0.659; C -3.443 0.833 -0.475; C -3.100 -0.029 -1.639; O -1.749 0.873 0.549; H -4.440 -0.700 0.635; H -4.684 1.017 1.267; H -2.831 0.372 1.073; H -3.413 1.903 -0.632; H -2.862 -1.041 -1.312; H -3.979 -0.080 -2.287; H -2.270 0.371 -2.219; C 2.813 1.326 -1.824; C 1.367 1.714 -2.091; C 0.935 2.904 -1.249; O 0.500 0.598 -1.911; H 3.096 0.477 -2.446; H 2.942 1.052 -0.775; H 3.485 2.156 -2.047; H 1.258 1.978 -3.149; H 1.088 2.695 -0.185; H 1.523 3.790 -1.493; H -0.119 3.129 -1.414"}}, "rates": {"method": "Transition-state theory for this one path, with no tunnelling or recrossing. It's capped where the step or its reverse would outrun the collisions of hard spheres 5 Å across. It's the forward rate alone, in the high-pressure limit, so a small molecule at a reactor's pressure can be far slower, and a surface far faster. The rates aren't checked against measurements, and an error of 10 kJ/mol changes one 8-fold at 300 °C. The methods share their entropies, whose error can be tenfold too, and isn't in the spread.", "200 °C": {"log10_of_the_rate_per_s": {"ωB97M-V": -13.0, "PBE0-D3(BJ)": -12.2, "r²SCAN-D4": -10.5, "ωB97M(2)": -12.7}, "spread_across_methods_in_powers_of_ten": 2.5, "in_ωB97M-V": {"set_by": "the saddle", "ΔH_kJ_per_mol": 246, "log10_of_the_prefactor_of_exp(−ΔH/RT)_per_s": 14.1}}, "300 °C": {"log10_of_the_rate_per_s": {"ωB97M-V": -8.2, "PBE0-D3(BJ)": -7.5, "r²SCAN-D4": -6.2, "ωB97M(2)": -8.0}, "spread_across_methods_in_powers_of_ten": 2.1, "in_ωB97M-V": {"set_by": "the saddle", "ΔH_kJ_per_mol": 246, "log10_of_the_prefactor_of_exp(−ΔH/RT)_per_s": 14.2}}, "400 °C": {"log10_of_the_rate_per_s": {"ωB97M-V": -4.8, "PBE0-D3(BJ)": -4.2, "r²SCAN-D4": -3.1, "ωB97M(2)": -4.6}, "spread_across_methods_in_powers_of_ten": 1.8, "in_ωB97M-V": {"set_by": "the saddle", "ΔH_kJ_per_mol": 246, "log10_of_the_prefactor_of_exp(−ΔH/RT)_per_s": 14.3}}}, "species": [{"species": "Pb(OiPr)4", "name": "tetraisopropoxolead", "formula": "C12H28O4Pb", "spin": "singlet", "starts_relaxed": {"by the learned potential": 88, "by DFT, until clearly higher": 2}, "in_PBE0-D3(BJ)": {"bonds_to_the_centre": [{"ligand": "OiPr", "count": 4, "distances_Å": {"Pb–O": 2.069}, "bond_order": 0.7, "relaxed_force_constant_N_per_m": 235, "ligand's_intrinsic_charge_e": -0.39}], "angles_degrees": {"O–Pb–O": [108, 112]}, "centre's_charge_e": {"intrinsic": 1.55, "Bader": 2.02}, "dipole_moment_D": 0.02, "highest_filled_level_eV": -7.42, "orbital_gap_eV": 4.8, "zero_point_energy_kJ_per_mol": 1025.2, "entropy_at_298_K_J_per_mol_K": 683, "strongest_harmonic_infrared_bands_[cm⁻¹,km/mol]": [[989, 311], [1196, 282], [1335, 176], [3118, 132], [3133, 141]], "atoms_Å": "Pb 0.000 0.000 0.000; C 0.609 1.988 2.929; C 1.177 0.597 2.724; C 0.267 -0.481 3.279; O 1.509 0.368 1.367; H 0.456 2.193 3.991; H 1.292 2.739 2.529; H -0.354 2.084 2.421; H 2.145 0.531 3.242; H -0.725 -0.418 2.818; H 0.679 -1.472 3.085; H 0.131 -0.364 4.356; C -0.145 -2.753 -2.308; C 0.191 -2.905 -0.837; C 1.681 -2.814 -0.577; O -0.547 -1.995 -0.040; H 0.347 -3.528 -2.901; H -1.222 -2.835 -2.462; H 0.189 -1.779 -2.676; H -0.159 -3.889 -0.495; H 2.077 -1.861 -0.946; H 2.220 -3.610 -1.095; H 1.893 -2.888 0.490; C -3.436 -0.483 0.933; C -2.944 0.703 0.126; C -3.002 0.444 -1.367; O -1.655 1.116 0.545; H -4.470 -0.726 0.676; H -3.390 -0.261 2.000; H -2.819 -1.363 0.731; H -3.581 1.570 0.349; H -2.414 -0.445 -1.624; H -4.027 0.259 -1.694; H -2.606 1.294 -1.923; C 2.982 1.263 -1.566; C 1.579 1.613 -2.021; C 1.050 2.860 -1.341; O 0.698 0.513 -1.879; H 3.336 0.369 -2.080; H 2.998 1.077 -0.488; H 3.675 2.080 -1.780; H 1.594 1.793 -3.105; H 1.062 2.737 -0.252; H 1.671 3.727 -1.575; H 0.027 3.069 -1.655"}}, {"species": "Pb(OH)(OiPr)3", "name": "hydroxotriisopropoxolead", "formula": "C9H22O4Pb", "spin": "singlet", "starts_relaxed": {"by the learned potential": 80, "by DFT, until clearly higher": 2}, "in_PBE0-D3(BJ)": {"bonds_to_the_centre": [{"ligand": "OH", "count": 1, "distances_Å": {"Pb–O": 2.062}, "bond_order": 0.71, "relaxed_force_constant_N_per_m": 262, "ligand's_intrinsic_charge_e": -0.44}, {"ligand": "OiPr", "count": 3, "distances_Å": {"Pb–O": 2.061}, "bond_order": 0.71, "relaxed_force_constant_N_per_m": 246, "ligand's_intrinsic_charge_e": -0.39}], "angles_degrees": {"O–Pb–O": [102, 108, 110, 112, 114]}, "centre's_charge_e": {"intrinsic": 1.59, "Bader": 2.03}, "dipole_moment_D": 1.08, "highest_filled_level_eV": -7.62, "orbital_gap_eV": 4.89, "zero_point_energy_kJ_per_mol": 802.8, "entropy_at_298_K_J_per_mol_K": 628, "strongest_harmonic_infrared_bands_[cm⁻¹,km/mol]": [[989, 219], [1196, 208], [1334, 131], [3118, 95], [3134, 103]], "atoms_Å": "Pb 0.000 0.000 0.000; O -1.659 1.053 0.625; H -1.931 0.693 1.474; C 1.867 -2.751 0.252; C 1.031 -2.429 1.474; C 1.831 -1.711 2.543; O -0.145 -1.714 1.136; H 2.700 -3.410 0.506; H 1.261 -3.235 -0.515; H 2.297 -1.834 -0.169; H 0.651 -3.371 1.891; H 1.202 -1.497 3.408; H 2.675 -2.321 2.874; H 2.226 -0.767 2.155; C -2.150 -1.605 -1.975; C -1.344 -0.520 -2.659; C -2.114 0.780 -2.781; O -0.084 -0.321 -2.040; H -2.466 -1.278 -0.977; H -1.562 -2.518 -1.871; H -3.055 -1.836 -2.540; H -1.080 -0.870 -3.667; H -2.393 1.154 -1.791; H -3.030 0.636 -3.358; H -1.508 1.536 -3.282; C 2.962 1.144 -1.665; C 2.310 1.881 -0.512; C 1.292 2.901 -0.983; O 1.762 0.981 0.436; H 3.477 1.841 -2.331; H 3.692 0.424 -1.291; H 2.208 0.610 -2.250; H 3.089 2.408 0.057; H 0.808 3.385 -0.135; H 1.762 3.668 -1.602; H 0.525 2.416 -1.598"}}, {"species": "propene", "name": "propene", "formula": "C3H6", "smiles": "C=CC", "spin": "singlet"}], "run_times": ["search over shapes, conformers and spins, with the learned potential OrbMol-v2, 3 runs (9 to 45 atoms): 18 to 1,390 s each on 4 vCPUs (AMD EPYC).", "PBE0-D3(BJ) relaxations and vibrations, in the DFT code (45 atoms): 790 s on 32 vCPUs (AMD EPYC).", "single points in four functionals, with PBE0's charges and bond orders, in the DFT code, 3 runs (45 atoms): 265 to 302 s each on 32 vCPUs (AMD EPYC).", "PBE0-D3(BJ) relaxations and vibrations, in the DFT code (36 atoms): 915 s on 16 vCPUs (AMD EPYC).", "single points in four functionals, with PBE0's charges and bond orders, in the DFT code (36 atoms): 331 s on 16 vCPUs (AMD EPYC).", "PBE0-D3(BJ) relaxations and vibrations, in the DFT code (9 atoms): 12 s on 4 vCPUs (AMD EPYC).", "single points in four functionals, with PBE0's charges and bond orders, in the DFT code (9 atoms): 27 s on 4 vCPUs (AMD EPYC).", "PBE0 single points without and with spin–orbit coupling, in the DFT code, 4 runs (36 to 45 atoms): 31 to 61 s each on 16 vCPUs (AMD EPYC, Intel Xeon).", "PBE0 single points without and with spin–orbit coupling, in the DFT code (9 atoms): 4 s on 4 vCPUs (AMD EPYC).", "search for the saddle point, with the learned potential OrbMol-v2 (45 atoms): 3,249 s on 4 vCPUs (AMD EPYC).", "PBE0-D3(BJ) saddle search and vibrations, in the DFT code (45 atoms): 5,046 s on 32 vCPUs (AMD EPYC).", "ωB97M-V saddle search, relaxations and vibrations, in the DFT code (45 atoms): 93 s on one H200."]}